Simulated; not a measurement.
{"formula": "Mg3CdTe4", "space_group": "P-43m", "property": "a dopant's or impurity's charge states, levels and formation energy", "of": {"defect": "Gd on Mg's site"}, "series": ["Guests on Mg's site in Mg3CdTe4 (P-43m)", "Gd on Mg's site in different crystals"], "results": {"r²SCAN+rVV10": {"method": {"name": "r²SCAN+rVV10 supercell at one k-point, searched from several starting structures in PBEsol, corrected for its size, and set against HSE06's band edges, with the energies of the states that are stable or nearly so from a larger supercell of 96 atoms, with the 4f electrons of Gd held in the core, as many as Gd³⁺ has", "program": "VASP 6.6.1 for the supercells and the alignment of the band edges, and our DFT code for the host's permittivities, gap in HSE06 and competing phases, with our own scripts for the search, the relaxations and the size correction", "known_error": "As it's run here, 16 levels of single donors were 0.12 eV from measured ones on average, or 39% of their mean depth. It gave no value for 4 more, which may be the harder ones. The tests of the method as it's run here weren't blind: the calculation, and our rules for which values count, were refined after results on those cases had been seen, though nothing was fitted to them. With earlier builds and no larger supercell, a blind test missed our pass mark on 20 donors, whose depths were 0.15 eV from measured ones on average (75% of the mean depth). Any level at which the 4f shell of Gd gains or loses an electron is missing, and so is any charge that needs one. Formation energies were checked only for 8 interstitial 3d metals in Si, and were 0.43 eV (16%) from measured ones on average, and mostly too low.", "formation_energies": "They are VASP's, all raised by 0.01 eV, which is our DFT code's difference from it on single points at a charge of +1, each with its own elements. That is because VASP's PAW files here are lighter."}, "values": {"host_band_gap_in_HSE06_eV": 2.75, "stable_charges": [1, -1], "further_charges_may_be_stable": true, "transition_levels": [{"charges": "+1/-1", "above_valence_band_eV": 2.5, "below_conduction_band_eV": 0.25}], "formation_energy_with_fermi_level_at_valence_band_top_eV": {"+1": -0.39, "-1": 4.61, "-2": 7.92, "-3": 10.77}, "formation_energy_with_fermi_level_in_mid_gap_eV": 0.98, "growth_for_these_energies": {"favours_the_defect": "most", "chemical_potentials_from_elements_at_0_K_eV": {"Gd": -2.64, "Mg": -1.02}, "in_equilibrium_with": ["elemental Cd", "solid CdTe from the Materials Project", "solid MgTe from the Materials Project", "solid Gd₂Te₃ from the Materials Project"]}}, "bader_charges": {"method": "Bader's partition of r²SCAN+rVV10's density in our DFT code, on VASP's structures and spins, in units of e. They are usually much smaller than formal charges.", "by_the_cell's_charge": {"+1": {"guest": 1.77, "atom_that_it_replaces": 1.6, "nearest_neighbours": [{"element": "Te", "count": 4, "mean_charge": -1.26, "in_the_perfect_crystal": -1.36}]}, "−1": {"guest": 1.68, "atom_that_it_replaces": 1.6, "nearest_neighbours": [{"element": "Cd", "count": 1, "mean_charge": -0.18, "in_the_perfect_crystal": 0.62}, {"element": "Te", "count": 4, "mean_charge": -1.3, "in_the_perfect_crystal": -1.36}]}}}, "second_code": {"method": "Our DFT code repeated the stable states in r²SCAN+rVV10 as single points on VASP's structures and spins, with its own PAW files and its own energies of the elements. It then searched each for a lower electronic state, with the spin free and the atoms held. The structures, the band edges, any change in a larger supercell and any hydrogen-like estimate are taken from the first calculation, so those aren't checked.", "levels_above_valence_band": {"(+1/−1)": {"VASP_eV": 2.5, "dft_eV": 2.51, "difference_as_percent_of_the_gap": 0.4}}, "formation_energy_from_the_elements_in_mid_gap": {"VASP_eV": -0.64, "dft_eV": -0.64, "difference_as_percent": 1.2}, "search_by_charge": {"+1": "It found no state more than 0.05 eV lower.", "−1": "It found no state more than 0.05 eV lower."}}, "g0w0": {"method": "Our DFT code ran G₀W₀ from r²SCAN, without spin–orbit coupling, on the host's own cell, with a k-mesh of 3×3×3, and on the defect's closed shells, with the supercell's 48 sites and one k-point. A closed shell's quasiparticle gives the level with the atoms held, and our own code corrects that for the cell's size, taking its charge as a point. VASP's energy of the relaxation that follows is added where an electron leaves, and subtracted where one arrives. A level that takes several electrons at once is the mean of its steps. These levels weren't converged in the cell's size or checked against measurements, and a d or f level can depend strongly on the functional from which G₀W₀ starts.", "host's_gap_eV": 3.29, "levels": {"(+1/−1)": {"r²SCAN+rVV10's_level_as_percent_of_HSE06's_gap": 91, "G₀W₀'s_level_above_its_valence_band_eV": 2.83, "as_percent_of_its_gap": 86, "steps": [{"from_charge": 1, "to_charge": 0, "G₀W₀'s_level_with_the_atoms_held_eV": 3.37, "r²SCAN+rVV10's_relaxation_energy_eV": 0.26, "change_in_a_larger_supercell_eV": 0.01}, {"from_charge": -1, "to_charge": 0, "G₀W₀'s_level_with_the_atoms_held_eV": 1.94, "r²SCAN+rVV10's_relaxation_energy_eV": 0.59, "change_in_a_larger_supercell_eV": 0.01}]}}}}, "HSE06": {"method": {"name": "HSE06 supercell at one k-point, with the atoms relaxed from where r²SCAN+rVV10 left them after a search in PBEsol, and corrected for its size, with r²SCAN+rVV10's changes of energy in a larger supercell of 96 atoms, with the 4f electrons of Gd held in the core, as many as Gd³⁺ has", "program": "Our DFT code, after the semilocal runs in VASP 6.6.1, with our own scripts for the search, the relaxations and the size correction", "known_error": "As it's run here, 19 levels of single donors were 0.10 eV from measured ones on average, or 32% of their mean depth. It gave no value for 1 more, which may be the harder ones. The tests of the method as it's run here weren't blind: the calculation, and our rules for which values count, were refined after results on those cases had been seen, though nothing was fitted to them. With an earlier build of VASP, no larger supercell and the atoms held, a blind test missed our pass mark on 20 donors, whose depths were 0.13 eV from measured ones on average (59% of the mean depth). Any level at which the 4f shell of Gd gains or loses an electron is missing, and so is any charge that needs one."}, "values": {"host_band_gap_eV": 2.75, "stable_charges": [1, -1], "transition_levels": [{"charges": "+1/-1", "above_valence_band_eV": 2.54, "below_conduction_band_eV": 0.21}]}}, "DD-RSH-CAM": {"method": {"name": "DD-RSH-CAM supercell at one k-point, with the atoms relaxed from where r²SCAN+rVV10 left them after a search in PBEsol, and corrected for its size, with r²SCAN+rVV10's changes of energy in a larger supercell of 96 atoms, with the 4f electrons of Gd held in the core, as many as Gd³⁺ has", "program": "Our DFT code, after the semilocal runs in VASP 6.6.1, with our own scripts for the search, the relaxations and the size correction", "known_error": "As it's run here, 20 levels of single donors were 0.15 eV from measured ones on average, or 50% of their mean depth, and mostly too deep. The tests of the method as it's run here weren't blind: the calculation, and our rules for which values count, were refined after results on those cases had been seen, though nothing was fitted to them. With an earlier build of VASP, no larger supercell and the atoms held, a blind test missed our pass mark on 17 donors, whose depths were 0.19 eV from measured ones on average (79% of the mean depth). Any level at which the 4f shell of Gd gains or loses an electron is missing, and so is any charge that needs one."}, "values": {"host_band_gap_eV": 3.35, "stable_charges": [1, -1], "transition_levels": [{"charges": "+1/-1", "above_valence_band_eV": 2.92, "below_conduction_band_eV": 0.43}]}}}, "agreement": "The functionals r²SCAN+rVV10, HSE06 and DD-RSH-CAM agree that this defect can turn positive (a donor level) or negative (an acceptor level), and that it is stable at a charge of +1 and −1. A level counts here however deep it is, and needn't dope the crystal. Further charges may be stable in r²SCAN+rVV10. The one level that can be compared is (+1/−1): r²SCAN+rVV10, HSE06 and DD-RSH-CAM put it 91%, 92% and 87% of the way up their gaps, and differ by 5% of the gap. These results aren't independent: the hybrids start from r²SCAN+rVV10's structures and spins, or from each other's, and try no other charge, and r²SCAN+rVV10 takes HSE06's band edges.", "formation_energy_from_the_elements_in_mid_gap": {"about": "The guest comes from its element at 0 K, and any atom that it replaces returns to its own, so no compound limits their chemical potentials. The Fermi level is in the middle of HSE06's gap, and each method has its own lowest charge there. The elements have r²SCAN's structures and magnetic orders in each method, but for weak moments and moves worth under 0.05 eV, and any change that r²SCAN found in a larger supercell is added in each. Unless it's noted otherwise, the r²SCAN and rev-vdW-DF2 values are VASP's, shifted by our DFT code's difference from it on single points in r²SCAN. The HSE06 value comes from the same code and supercells as its levels, with no dispersion forces. The rev-vdW-DF2 value comes from single points in VASP on r²SCAN's structures and spins, at each charge within 0.5 eV of the lowest in r²SCAN. HSE06's and rev-vdW-DF2's formation energies haven't been checked against measurements. The 4f electrons of Gd are held in the core, in the metal too, which may move all these values alike by some tenths of an eV.", "r²SCAN+rVV10": {"program": "VASP, shifted towards our DFT code", "charge": 1, "energy_eV": -0.64}, "HSE06": {"program": "our DFT code", "charge": 1, "energy_eV": -0.68, "by_charge_with_fermi_level_at_valence_band_top_eV": {"+1": -2.05, "−1": 3.03}}, "rev-vdW-DF2": {"program": "VASP, shifted towards our DFT code", "charge": 1, "energy_eV": -0.31}, "agreement": {"on_the_sign": "they agree", "spread_eV": 0.37, "spread_as_percent_of_the_mean_size": 68}}, "explaining_quantities": {"about": "These are for the first supercell, and the charges that came out stable, except those whose energy is only an estimate. Each functional relaxes from the last one's structure, and stops once it's predicted to gain under 8 meV more (16 in r²SCAN, after its first step), so distances may be a few hundredths of an Å off its own minimum, or still the last one's. One k-point can split bonds that should be equal, by as much as 6% for a soft centre in a narrow gap, and so a splitting of that size doesn't show a real distortion. A guest's move off its site may be false too. Orbitals are Kohn–Sham ones at the supercell's one k-point, which misses the band edges, and count from that functional's own valence-band top with no correction for the cell's charge, so they aren't transition levels. The nearest atoms needn't all be bonded.", "host_band_edges_on_r²SCAN+rVV10's_structure_with_the_mean_potentials_aligned": {"r²SCAN+rVV10": {"valence_band_top_eV": 0.0, "conduction_band_bottom_eV": 2.4}, "HSE06": {"valence_band_top_eV": -0.29, "conduction_band_bottom_eV": 2.46}}, "host_static_permittivity_in_r²SCAN_principal_values": [7.9, 7.9, 7.9], "r²SCAN+rVV10": {"moments_and_shares": "within VASP's atomic spheres", "nearest_atoms_of_the_replaced_atom_Å": {"Te": [2.79, 2.78, 2.79, 2.79]}, "by_charge": {"+1": {"nearest_atoms_Å": {"Te": [2.97, 2.98, 2.98, 2.98]}, "guest_off_its_site_Å": 0.02, "largest_move_of_a_host_atom_Å": 0.21, "the_cell's_moment_μB": 0, "highest_filled_orbital": {"eV": -0.36, "percent_on_the_guest": 1}, "lowest_empty_orbital": {"eV": 2.65, "percent_on_the_guest": 70}}, "-1": {"nearest_atoms_Å": {"Te": [3.0, 3.0, 3.01, 3.13], "Cd": [3.03]}, "guest_off_its_site_Å": 0.35, "largest_move_of_a_host_atom_Å": 1.8, "the_cell's_moment_μB": 0, "highest_filled_orbital": {"eV": 1.43, "percent_on_the_guest": 22}, "lowest_empty_orbital": {"eV": 3.0, "percent_on_the_guest": 40}}}}, "HSE06": {"moments_and_shares": "Hirshfeld's and Voronoi's, in our DFT code", "nearest_atoms_of_the_replaced_atom_Å": {"Te": [2.79, 2.78, 2.79, 2.79]}, "by_charge": {"+1": {"nearest_atoms_Å": {"Te": [2.94, 2.94, 2.94, 2.94]}, "guest_off_its_site_Å": 0.02, "largest_move_of_a_host_atom_Å": 0.17, "the_cell's_moment_μB": 0, "highest_filled_orbital": {"eV": -0.38, "percent_on_the_guest": 0}, "lowest_empty_orbital": {"eV": 3.13, "percent_on_the_guest": 45}}, "-1": {"nearest_atoms_Å": {"Te": [2.96, 2.97, 2.98, 3.12], "Cd": [3.06]}, "guest_off_its_site_Å": 0.34, "largest_move_of_a_host_atom_Å": 1.77, "the_cell's_moment_μB": 0, "highest_filled_orbital": {"eV": 1.6, "percent_on_the_guest": 12}, "lowest_empty_orbital": {"eV": 3.45, "percent_on_the_guest": 22}}}}, "DD-RSH-CAM": {"moments_and_shares": "Hirshfeld's and Voronoi's, in our DFT code", "nearest_atoms_of_the_replaced_atom_Å": {"Te": [2.78, 2.78, 2.78, 2.78]}, "by_charge": {"+1": {"no_atom_moved_in_this_functional": true, "nearest_atoms_Å": {"Te": [2.97, 2.98, 2.98, 2.98]}, "guest_off_its_site_Å": 0.02, "largest_move_of_a_host_atom_Å": 0.21, "the_cell's_moment_μB": 0, "highest_filled_orbital": {"eV": -0.39, "percent_on_the_guest": 1}, "lowest_empty_orbital": {"eV": 3.7, "percent_on_the_guest": 47}}, "-1": {"nearest_atoms_Å": {"Te": [2.97, 2.98, 3.0, 3.13], "Cd": [3.1]}, "guest_off_its_site_Å": 0.33, "largest_move_of_a_host_atom_Å": 1.73, "the_cell's_moment_μB": 0, "highest_filled_orbital": {"eV": 1.76, "percent_on_the_guest": 12}, "lowest_empty_orbital": {"eV": 4.05, "percent_on_the_guest": 25}}}}}, "structure": {"host": {"relaxed_in": "r²SCAN+rVV10", "relaxed_by": "our DFT code", "cell": {"a": 6.458}, "sites": [["Mg", "3c", 0, 0.5, 0.5], ["Cd", "1a", 0, 0, 0], ["Te", "4e", 0.2529, 0.2529, 0.2529]], "starting_structure": "an ordered model of a disordered alloy, made by putting other elements into a structure from the Materials Project or the Crystallography Open Database and relaxing it with the learned potential PET-OMat"}, "defect_in_r²SCAN+rVV10": {"supercell_vectors_Å": [[6.458, -6.458, 6.458], [6.458, -6.458, -6.458], [6.458, 12.917, 0.0]], "the_16_nearest_atoms_from_the_guest_by_charge_Å": {"+1": [["Te", 1.75, 1.69, 1.71], ["Te", 1.72, -1.72, -1.72], ["Te", -1.73, -1.72, 1.7], ["Te", -1.73, 1.7, -1.73], ["Mg", -3.28, 3.26, 0.02], ["Mg", 3.28, -3.28, 0.02], ["Mg", 3.31, 3.26, -0.03], ["Mg", 3.29, 0.02, -3.28], ["Mg", -3.28, -0.05, -3.29], ["Mg", -3.3, 0.0, 3.28], ["Cd", -0.03, 3.29, 3.3], ["Mg", -3.29, -3.3, -0.03], ["Mg", 3.31, -0.03, 3.29], ["Cd", 0.07, 3.28, -3.31], ["Cd", 0.04, -3.33, 3.3], ["Cd", -0.06, -3.32, -3.31]], "-1": [["Te", 2.14, -1.47, -1.5], ["Te", -1.55, -1.51, 2.08], ["Te", -1.58, 2.04, -1.54], ["Cd", -0.83, -2.04, -2.08], ["Te", 1.91, 1.76, 1.74], ["Mg", -2.81, -2.96, 0.01], ["Mg", -2.92, 0.07, -3.05], ["Cd", 0.31, 3.45, -3.12], ["Mg", -3.14, 3.43, 0.31], ["Mg", -3.17, 0.34, 3.42], ["Mg", 3.53, -3.09, 0.21], ["Cd", 0.3, -3.15, 3.51], ["Mg", 3.59, 0.21, -3.09], ["Cd", 0.25, 3.42, 3.37], ["Mg", 3.5, 0.16, 3.37], ["Mg", 3.53, 3.38, 0.15]]}}}, "notes": {"on all the methods": ["Charges from +1 to −3 were calculated, in a supercell of 48 atoms whose images lie 11.2 Å apart. There, at one mean-value k-point, away from Γ, VASP relaxed 50 defect structures with PBEsol, and then, with r²SCAN+rVV10, the best at each charge that the defect held. A relaxation stops, often at its first step in the second functional, once it is predicted to gain under 4 meV more in the first or 8 meV in the second (16 after its first step), and that gain is counted. One that runs out of steps may have up to 50 meV left. The size correction (after Kumagai and Oba) uses a static permittivity of 7.9. Of the structures in PBEsol, 20 began from random distortions, at charges of +1, 0 and −1. Where PBEsol left other forms near the best there, the lowest few were relaxed in r²SCAN+rVV10 too. Last, eight in PBEsol began from the best structure of a nearby charge. That stage found no clearly lower state that is counted.", "The 4f electrons of Gd are held in the core, so any band edge, level or trapping that they would bring is left out.", "This Gd has its usual valence at a charge of +1, so at −1 the last electrons may be trapped on the host's atoms beside it.", "Only the nearest neighbours are listed, so longer bonds may be left out.", "Every value leaves out spin–orbit coupling, which in r²SCAN+rVV10 narrows the host's gap by 0.26 eV (11%).", "The host was relaxed with its symmetry kept. On a coarser k-mesh that both codes took, VASP's gap with the supercell's PAW files differs from our DFT code's in HSE06 by −0.081 eV (−3.0%), and in DD-RSH-CAM by −0.085 eV (−2.5%). The conduction-band bottom is set by our DFT code's gap, so depths below it from VASP's cells would change by as much against VASP's own.", "DD-RSH-CAM's share of exact exchange comes from the electronic permittivity in r²SCAN, and wasn't made self-consistent. Fitted to the screening in the random-phase approximation on r²SCAN's bands, its inverse range is 1.11 Å⁻¹.", "The search can still miss a lower structure. In 91 settled defects of a random sample, twelve further random starting structures at each charge that they held lowered the least energy at some Fermi level by over 0.1 eV in 11, in r²SCAN's first supercell. The median of those falls was 0.4 eV (17% of the gap), and the largest 1.9 eV. Counting unstable charges too, 27 of 424 states fell by over 0.1 eV. This record's values include no such further random structures.", "To scale any error here, 0.1 eV is 3.6% of this crystal's gap in HSE06. The tests and other runs of ours that the methods' notes cite mostly used earlier builds of the programs."], "on r²SCAN+rVV10": ["Aligned by the mean electrostatic potential, HSE06's valence-band top lies 0.29 eV below r²SCAN+rVV10's, and its conduction-band bottom 0.06 eV above r²SCAN+rVV10's, whose gap is 2.40 eV with the supercell's settings. Unless it is said below, a deep level stays put while those edges move, so its depth changes by that edge's shift.", "With r²SCAN+rVV10, VASP also relaxed the states that are stable or nearly so in a larger supercell, of 96 atoms whose images lie 15.8 Å apart, and corrected them likewise. That changed their energies by −0.03 eV at +1, −0.01 eV at 0, −0.05 eV at 0 with the electron trapped and 0.00 eV at −1. The results include those changes, while the structures and the relaxation that follows a capture are the first cell's. Any other charge takes the change of the nearest one that was repeated without a trapped carrier. Counting from the valence-band top, the first cell alone gave (+1/−1) at 2.49 eV.", "The level (+1/−1) takes more than one electron at once, but there the charge 0 lies 0.02 eV higher with its electron self-trapped (and its self-interaction taken out), so near that a negative U isn't shown.", "At a charge of +1, it has 4 Te at 2.98 Å, where Mg had 4 Te at 2.79 Å. At a charge of −1, it has 4 Te at 3.00 to 3.13 Å and 1 Cd at 3.03 Å, where Mg had 4 Te at 2.79 Å, and lies 0.3 Å off the site, and one Cd atom has moved 1.8 Å towards the defect's site.", "At a charge of −3 it or the atoms near it can rearrange, but the best such structure that was found misses being stable by 0.65 eV where it comes nearest: it has 4 Te at 3.03 to 3.15 Å and 2 Cd at 3.05 Å, where Mg had 4 Te at 2.79 Å, and lies 0.4 Å off the site, and 2 Cd atoms have moved 1.8 Å towards the defect's site.", "These energies put the crystal 1 meV per atom above its competing phases of other formulas, which is within the functional's error, so it is taken as level with them, which narrows the chemical potentials' range or fixes them.", "The following capture's numbers are only for information, and aren't settled, since one of its two states is never stable. At a charge of 0 the defect can capture a hole from the valence-band top, which frees 2.52 eV. The atoms then move, by 2.0 amu^½ Å in mass-weighted distance, and give 0.14 eV to phonons, so the emission peaks at 2.38 eV. Of that relaxation, 0.08 eV is the correction for the cell's size, mostly for the ions' polarisation beyond it. The motion and its forces are only those within the cell. They relax too little within the cell for the phonons' energy to be told from noise, but by a classical estimate the band is 0.20 eV wide at half its height at 300 K. As it came, that energy is 24 meV, for a Huang–Rhys factor of 6.0, which is only for information. The two states' parabolas cross 9.8 eV up, which is the classical barrier to capture without light. Any error in HSE06's gap passes into these energies. This capture is at the level (+1/0), 2.52 eV above the valence-band top and 0.23 eV below the conduction-band bottom. That isn't among the levels above, since the state at a charge of 0 misses being stable by 0.02 eV where it comes nearest. In that state the electron traps itself. 71% of its orbital is on one Gd. The Gd's 4 bonds to Te, of 2.98 Å, hardly change. Farther out, two Cd at 4.67 to 4.69 Å move most, by 0.07 Å.", "With the Fermi level at the valence-band top, the formation energy is 2.12 eV at a charge of 0. By these runs that charge is never stable.", "With the Fermi level less than 0.39 eV above the valence-band top its energy is below zero, so it would form until it had pushed the Fermi level back.", "HSE06 often makes so wide a gap too narrow, by a few tenths of an eV or, in the widest, by over 2 eV, so levels may lie further from one edge or both than is given, and one just inside the true gap may be missed. The edges' error also passes into the formation energies of charged states, and of those with a shallow or localised carrier.", "The chemical potentials rest on energies at 0 K in r²SCAN+rVV10, by our DFT code, of the elements, the host and any competing phases, each relaxed within its symmetry and searched for lower magnetic states in small cells. Those phases were picked from lists of known and predicted crystals by earlier calculations and learned potentials' estimates, so one may have been missed. Unmeasured cells that seem to be only the host with a little of the guest weren't counted.", "In our DFT code's runs too the 4f electrons of Gd were held in the core, which can put a potential that is counted from the metal some tenths of an eV off."], "on HSE06": ["Our DFT code then relaxed the perfect cell and six of the defect's structures in HSE06, on the same lattice but without dispersion forces. The perfect cell's atoms hardly moved. The valence-band top and the gap of 2.75 eV are HSE06's by our DFT code for the crystal's own cell, whose atoms were relaxed likewise, but on a k-mesh and with its symmetry kept. That hardly changed the gap.", "At each structure's end our DFT code searched for a lower electronic state, with the net spin free. The atoms were held in that search, so it can miss a state that is lower only once they have moved. For the states that count it found none more than 0.03 eV lower.", "With r²SCAN+rVV10, VASP also relaxed the states that are stable or nearly so in a larger supercell, of 96 atoms whose images lie 15.8 Å apart, and corrected them likewise. That changed their energies by −0.03 eV at +1, −0.05 eV at 0 and 0.00 eV at −1. HSE06 wasn't run in that cell, and its energies at those charges are given the same changes. Any other charge takes the change of the nearest one that was repeated without a trapped carrier. Where its own electron is spread and not trapped, that state takes the change of the one without it.", "As the Fermi level rises through the gap, the defect's charge goes from +1 to −1. (+1/−1) lies 2.54 eV above the valence-band top and 0.21 eV below the conduction-band bottom. It takes more than one electron at once (negative U), and there the charge 0 lies 0.17 eV higher by a hydrogen-like estimate.", "Counting from the valence-band top, the study from r²SCAN+rVV10's energies, in the same gap, has (+1/−1) at 2.50 eV.", "At a charge of +1, it has 4 Te at 2.94 Å, where Mg had 4 Te at 2.79 Å. At a charge of −1, it has 4 Te at 2.96 to 3.12 Å and 1 Cd at 3.06 Å, where Mg had 4 Te at 2.79 Å, and lies 0.3 Å off the site, and one Cd atom has moved 1.8 Å towards the defect's site.", "At a charge of −3 it can rearrange, but the best such structure that was found misses being stable by 0.77 eV where it comes nearest: it has 4 Te at 3.00 to 3.13 Å and 2 Cd at 3.08 Å, where Mg had 4 Te at 2.79 Å, and lies 0.4 Å off the site, and 2 Cd atoms have moved 1.8 Å towards the defect's site.", "The defect's own relaxation in HSE06 gained 0.00 eV at +1, 0.01 eV at 0, 0.01 eV at −1, 0.01 eV at −2 and 0.01 eV at −3.", "HSE06 often makes so wide a gap too narrow, by a few tenths of an eV or, in the widest, by over 2 eV, so levels may lie further from one edge or both than is given, and one just inside the true gap may be missed."], "on DD-RSH-CAM": ["Our DFT code then relaxed the perfect cell and six of the defect's structures in DD-RSH-CAM, on the same lattice but without dispersion forces. The perfect cell's atoms moved by up to 0.01 Å, which gained 0.00 eV, and the defect's structures were given the same moves beforehand. The valence-band top and the gap of 3.36 eV are DD-RSH-CAM's by our DFT code for the crystal's own cell, whose atoms were relaxed likewise, but on a k-mesh and with its symmetry kept. That narrowed the gap by 0.01 eV. DD-RSH-CAM's share of exact exchange falls from 100% at short range to 18% at long range, which is the inverse of the crystal's electronic permittivity, and is half way between at 0.4 Å.", "At each structure's end our DFT code searched for a lower electronic state, with the net spin free. The atoms were held in that search, so it can miss a state that is lower only once they have moved. For the states that count it found none more than 0.03 eV lower.", "With r²SCAN+rVV10, VASP also relaxed the states that are stable or nearly so in a larger supercell, of 96 atoms whose images lie 15.8 Å apart, and corrected them likewise. That changed their energies by −0.03 eV at +1, −0.05 eV at 0 and 0.00 eV at −1. DD-RSH-CAM wasn't run in that cell, and its energies at those charges are given the same changes. Any other charge takes the change of the nearest one that was repeated without a trapped carrier. Where its own electron is spread and not trapped, that state takes the change of the one without it.", "As the Fermi level rises through the gap, the defect's charge goes from +1 to −1. (+1/−1) lies 2.92 eV above the valence-band top and 0.43 eV below the conduction-band bottom. It takes more than one electron at once (negative U), and there the charge 0 lies 0.16 eV higher.", "Counting from the valence-band top, the study from r²SCAN+rVV10's energies, in HSE06's gap of 2.8 eV, has (+1/−1) at 2.50 eV. That puts (+1/−1) 0.25 eV below HSE06's conduction-band bottom.", "At a charge of +1, it has 4 Te at 2.98 Å, where Mg had 4 Te at 2.78 Å. At a charge of −1, it has 4 Te at 2.97 to 3.13 Å and 1 Cd at 3.10 Å, where Mg had 4 Te at 2.78 Å, and lies 0.3 Å off the site, and one Cd atom has moved 1.7 Å towards the defect's site.", "At a charge of −3 it can rearrange, but the best such structure that was found misses being stable by 0.41 eV where it comes nearest: it has 4 Te at 3.02 to 3.14 Å and 2 Cd at 3.12 Å, where Mg had 4 Te at 2.78 Å, and lies 0.3 Å off the site, and 2 Cd atoms have moved 1.7 Å towards the defect's site.", "The defect's own relaxation in DD-RSH-CAM gained 0.00 eV at +1, 0.01 eV at 0, 0.02 eV at −1, 0.03 eV at −2 and 0.02 eV at −3.", "The following capture's numbers are only for information, and aren't settled, since one of its two states isn't counted as stable. At a charge of −1 the defect can capture a hole from the valence-band top, which frees 2.76 eV. The atoms then move, by 8.1 amu^½ Å in mass-weighted distance, and give 0.61 eV to phonons, so the emission peaks at 2.15 eV. Of that relaxation, 0.08 eV is the correction for the cell's size, mostly for the ions' polarisation beyond it. The motion and its forces are only those within the cell. By the forces that set off that motion, the phonons' mean energy is 19 meV, and so the Huang–Rhys factor is 33. That makes the band 0.25 eV wide at half its height in the cold, and 0.43 eV at 300 K. The two states' parabolas cross 1.9 eV up, which is the classical barrier to capture without light. Any error in DD-RSH-CAM's gap passes into these energies. This capture is at the level (0/−1), 2.76 eV above the valence-band top and 0.59 eV below the conduction-band bottom. That isn't among the levels above, since the state at a charge of 0 misses being stable by 0.16 eV where it comes nearest. In that state, with one unpaired electron and 62% of the atoms' spin on one Cd, one Gd and one Te, it has 4 Te at 2.98 to 3.08 Å and 1 Cd at 3.40 Å, where Mg had 4 Te at 2.78 Å, and lies 0.3 Å off the site, and one Cd atom has moved 1.1 Å towards the defect's site."]}, "run_times": ["HSE06 single point, with a search for lower states, in our DFT code (48 atoms): 847 s on 8 vCPUs (Intel Xeon).", "HSE06 relaxation, with a search for lower states, in our DFT code, 7 runs (48 atoms): 357 to 1,359 s each on 8 vCPUs (Intel Xeon).", "HSE06 band edges of the host in our DFT code, 2 runs (8 atoms): 18 to 24 s each on 16 vCPUs (AMD EPYC).", "HSE06 relaxation of the host's own cell in our DFT code (8 atoms): 12 s on 8 vCPUs (Intel Xeon).", "DD-RSH-CAM single point, with a search for lower states, in our DFT code, 2 runs (48 atoms): 436 to 1,084 s each on 8 vCPUs (Intel Xeon).", "DD-RSH-CAM relaxation, with a search for lower states, in our DFT code, 7 runs (48 atoms): 628 to 2,634 s each on 8 vCPUs (Intel Xeon).", "DD-RSH-CAM band edges of the host in our DFT code, 2 runs (8 atoms): 25 to 30 s each on 16 vCPUs (AMD EPYC).", "DD-RSH-CAM relaxation of the host's own cell in our DFT code (8 atoms): 51 s on 8 vCPUs (Intel Xeon).", "HSE06 single point of a reference in our DFT code, 2 runs (2 atoms): 19 to 46 s each on 8 vCPUs (AMD EPYC, Intel Xeon).", "r²SCAN+rVV10 single point, with a search for lower states, in our DFT code, 3 runs (48 atoms): 135 to 210 s each on 8 vCPUs (Intel Xeon).", "r²SCAN+rVV10 single point of a reference in our DFT code, 2 runs (2 atoms): 4 to 6 s each on 8 vCPUs (AMD EPYC).", "G₀W₀ of the host in our DFT code (8 atoms): 13 s on 16 vCPUs (AMD EPYC).", "G₀W₀ of a doped supercell in our DFT code, 2 runs (48 atoms): 838 to 864 s each on 16 vCPUs (Intel Xeon)."]}